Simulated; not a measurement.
{"formula": "CeAcN2I", "space_group": "P2_1/m", "property": "effective masses", "method": {"name": "r²SCAN+rVV10 without spin–orbit coupling or phonons, as the bare bands' conductivity masses, averaged over each edge's carriers at 300 K", "program": "The DFT code and BoltzTraP2 26.3.1"}, "notes": ["A carrier's mass is the harmonic mean over directions.", "The distance to the next band is the least at one k-point, among the states within 0.1 eV of the edge.", "Spin–orbit coupling on its heavy atoms can change the masses markedly.", "Values are capped at 50 mₑ. A heavier mass is only rough, and the interpolation's noise can make it far too light.", "Coordinates of k are in the reciprocal axes of the conventional cell.", "The remaining notes are on the crystal's structure and ground state.", "The gap in r²SCAN+rVV10 is typically 20 to 30% too narrow, by our tests."], "caution": "Some of these results are doubtful; see the notes after them.", "values": {"electron_mass_mₑ": 9.8, "electron_masses_by_direction_mₑ": {"along a": 7.8, "along b": 11, "normal to the ab plane": 12}, "electron_density_of_states_mass_mₑ": 12, "effective_density_of_conduction_states_at_300_K_per_cm3": 1.1e+21, "conduction_bottom_at": "Γ", "distance_to_the_next_conduction_band_eV": 0.0, "hole_mass_mₑ": 2.0, "hole_masses_by_direction_mₑ": {"along b": 0.9, "at 2° from c": 2.5, "at 2° from the normal to the bc plane": "over 50"}, "hole_density_of_states_mass_mₑ": 5.2, "effective_density_of_valence_states_at_300_K_per_cm3": 3e+20, "valence_top_at": "near k = (0.02, 0.33, −0.49)", "distance_to_the_next_valence_band_eV": 0.17}, "structure": {"cell": {"a": 7.55, "b": 4.295, "c": 8.307, "beta": 106.72}, "sites": [["Ce", "2e", 0.1305, 0.25, 0.4072], ["Ac", "2e", 0.169, 0.25, 0.9221], ["N", "2e", 0.9874, 0.25, 0.6075], ["N", "2e", 0.9971, 0.25, 0.1406], ["I", "2e", 0.5438, 0.25, 0.7401]], "relaxed_in": "r²SCAN+rVV10", "starting_structure": "a calculated one from the Alexandria database"}, "ground_state": {"method": "r²SCAN+rVV10", "program": "dft", "energy_above_hull_meV_per_atom": 0, "magnetic_order": "none"}, "notes_on_the_results": {"notes": ["Holes, whose edge lies at a point near k = (0.02, 0.33, −0.49): 0.90 mₑ along b, 2.55 at 2° from c and 53 at 2° from the normal to the bc plane, with a harmonic mean of 1.97. Their density-of-states mass, with all bands and valleys, is 5.22 mₑ. At the edge's own wavevector, the next band lies 0.41 eV lower. Among the states within 0.1 eV of the edge, that vertical distance falls to about 0.17 eV.", "HSE06 puts the conduction bottom at zone-boundary point k = (0.5, 0.5, 0), so the electrons' masses may differ from these.", "The gap of these bands, 1.48 eV, is well under HSE06's with spin–orbit coupling, 2.57, so their edges may be other states than the real ones, or have other shapes.", "The conduction band may be cerium's 4f, which r²SCAN misplaces."], "on_the_method": {"known_error": "We have no test on bands as narrow as its electrons', whose masses depend strongly on the functional, and whose real carriers often hop as small polarons."}}, "run_times": {"this_property": ["r²SCAN+rVV10 single point with band energies, 6 runs (10 atoms, 36 k-points): from 19 s (bands at 64 k-points) to 81 s (bands at 320 k-points) on 16 vCPUs (Intel Xeon), summing to 4.4 min.", "r²SCAN+rVV10 single point with band energies (10 atoms, 36 k-points, bands at 1 k-point): 37 s on 4 vCPUs (Intel Xeon).", "BoltzTraP2, band interpolation and Boltzmann transport (10 atoms, 14 bands, 675 irreducible k-points): 30 s on 4 vCPUs (AMD EPYC).", "Together these used 75 vCPU-minutes."]}}